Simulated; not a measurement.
{"formula": "EuZrF7", "space_group": "P2_1", "property": "electric field gradients and quadrupole couplings", "method": {"name": "r²SCAN", "program": "dft", "known_error": "In our tests on 74 crystals, none a known magnet or with a U, 83 quadrupole couplings lay typically 10% from the measured ones, but small ones can be far off, and in four salts with nearly degenerate d orbitals Fe's Mössbauer splittings were mostly 1.6 to 3 times too large."}, "notes": ["The gradients are for atoms at rest. Vzz is the tensor's principal value of largest size. A coupling is the size of eQVzz/h, for the isotope's tabulated quadrupole moment Q (Stone, IAEA, INDC(NDS)-0833, 2021). A site's number counts its element's sites in the structure's order.", "Spin–orbit coupling is left out, which can move the gradients at and beside Eu. In our tests it moved some heavy elements' by next to nothing, and Bi's in Bi₂Se₃ by over half.", "The gradients are those of the magnetic state, whose order, uneven filling of the orbitals or slight distortion can give a site a gradient or an asymmetry that the structure's symmetry forbids. Where it makes a site's atoms differ, the largest is given. An NQR line leaves out the hyperfine field of that order, which would split it.", "The remaining notes are on the crystal's structure and ground state.", "r²SCAN puts Eu's filled 4f levels too high, which narrows the gap of a compound of divalent Eu or closes it, and its volume can be 5% too small. It also binds trivalent Eu too weakly, by about 0.6 eV for each Eu atom beyond its usual error, in our test against measurement.", "Beside the open 4f shell of trivalent Ce, Eu or Yb, the gap in r²SCAN usually opens at the 4f levels, and was 4 to 8 times too narrow in our tests on five oxides.", "r²SCAN can choose the wrong magnetic order, or give one to a crystal that really has none."], "caution": "The crystal's structure or ground state is in some doubt; see the notes after the results.", "structure": {"cell": {"a": 6.172, "b": 5.791, "c": 8.317, "beta": 102.74}, "sites": [["Eu", "2a", 0.1531, 0, 0.1876], ["Zr", "2a", 0.3149, 0.9902, 0.7257], ["F", "2a", 0.0477, 0.3112, 0.0268], ["F", "2a", 0.0695, 0.2235, 0.7137], ["F", "2a", 0.1043, 0.7191, 0.7078], ["F", "2a", 0.2638, 0.0006, 0.4788], ["F", "2a", 0.3598, 0.9866, 0.9724], ["F", "2a", 0.4461, 0.2511, 0.2659], ["F", "2a", 0.4384, 0.7259, 0.2564]], "relaxed_in": "r²SCAN", "starting_structure": "a calculated one from the Materials Project"}, "values": {"sites": {"Eu": {"Vzz_1e21_V_per_m2": null}, "Zr": {"Vzz_1e21_V_per_m2": 2.04, "asymmetry": 0.71, "Vzz_axis": "towards a neighbouring F", "isotope": "91Zr", "quadrupole_coupling_size_MHz": 8.68, "highest_NQR_line_MHz": 2.41}, "F1": {"Vzz_1e21_V_per_m2": 5.64, "asymmetry": 0.52}, "F2": {"Vzz_1e21_V_per_m2": 4.92, "asymmetry": 0.38}, "F3": {"Vzz_1e21_V_per_m2": 5.44, "asymmetry": 0.22}, "F4": {"Vzz_1e21_V_per_m2": 5.32, "asymmetry": 0.09}, "F5": {"Vzz_1e21_V_per_m2": 4.48, "asymmetry": 0.13}, "F6": {"Vzz_1e21_V_per_m2": 5.27, "asymmetry": 0.09}, "F7": {"Vzz_1e21_V_per_m2": 5.38, "asymmetry": 0.17}}}, "ground_state": {"method": "r²SCAN", "program": "dft", "energy_above_hull_meV_per_atom": 23, "magnetic_order": "ferromagnetic", "kind_of_order_is_decided_in_this_method": false}, "notes_on_the_results": {"notes": ["In 10²¹ V/m², Vzz comes out as +6.12 (asymmetry 0.47) at Eu. That isn't given as a value, since the f shell isn't half full, and this calculation can't be relied on for which of its orbitals are filled.", "The remaining notes are on the crystal's structure and ground state.", "Another structure of this formula, one built by analogy in space group P2_1/c, lies 6 meV per atom below the crystal.", "Its Eu has a moment of about 6 μB, which marks it as trivalent, or nearly so. The real trivalent ion has no moment in its ground state, since its orbital moment, which is left out here, cancels its spin. r²SCAN also puts its one empty majority-spin 4f level at or just above the Fermi level, which closes any real gap or makes it far too narrow.", "The magnetic order is undecided, since the lowest states are too close to rank with confidence."]}, "run_times": {"this_property": ["r²SCAN single point with electric field gradients (18 atoms, 144 k-points, spin-polarised): 3.9 min on 16 vCPUs (Intel Xeon)."]}}